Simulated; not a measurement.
{"formula": "CsAcO2", "space_group": "R-3m", "property": "relaxed structure and formation energy", "method": {"name": "r²SCAN", "program": "dft", "known_error": "On oxides and halides in our tests, it missed measured formation enthalpies by 0.07 eV per atom and volumes by 1% on average."}, "notes": ["A learned potential took the relaxation's first steps, and DFT finished it. No distortion of lower symmetry was looked for, except any that an order of spins or orbitals brings, so the crystal may be unstable against one.", "The values with spin–orbit coupling rest on a further run, with no atom moved. All the others leave it out.", "The hull is built from a list of measured and predicted phases of these elements, in the same method. Most of those were relaxed by a learned potential and then loosely by DFT, which in a few left the potential's cell as it was.", "The formation energy is relative to bcc Cs, fcc Ac and O₂ molecules.", "Actinium has no stable isotope, so this crystal is radioactive.", "The gap in r²SCAN is typically 20 to 30% too narrow, by our tests.", "With spin–orbit coupling a gap in r²SCAN is usually too narrow, so it needn't be nearer the real one than the gap without."], "caution": "Some of these results are doubtful; see the notes after them.", "values": {"formation_energy_eV_per_atom": -2.731, "energy_above_hull_meV_per_atom": 0, "cohesive_energy_eV_per_atom": 5.2, "band_gap_eV": 2.85, "gap_is_direct": true, "least_direct_gap_eV": 2.85, "density_g_per_cm3": 7.1, "volume_Å3_per_atom": 22.91, "magnetic_order": "none", "formation_energy_with_spin_orbit_eV_per_atom": -2.73, "band_gap_with_spin_orbit_eV": 2.65, "least_direct_gap_with_spin_orbit_eV": 2.65, "dimensions_of_bonding": 3, "is_polar": false, "nearest_neighbours_Å": {"Ac–O": 2.56, "Cs–O": 3.19}, "neighbours": {"Cs": "6 O at 3.19 Å [CsO₆ octahedron, angles 75 to 105°]", "Ac": "6 O at 2.56 Å [AcO₆ octahedron, angles 81 to 99°]", "O": "3 Ac at 2.56 Å and 3 Cs at 3.19 Å"}, "shortest_distances_of_other_pairs_Å": {"Cs–Cs": 3.9, "Ac–Ac": 3.9}, "lowest_mixture_of_other_formulas": [{"formula": "Ac2O3", "space_group": "P-3m1", "share_of_atoms": 0.625, "formation_energy_eV_per_atom": -3.6, "structure_is_from": "the Materials Project"}, {"formula": "Cs2O", "space_group": "R-3m", "share_of_atoms": 0.375, "formation_energy_eV_per_atom": -1.115, "structure_is_from": "the Materials Project"}], "energy_above_that_mixture_meV_per_atom": -63}, "structure": {"cell": {"a": 3.902, "c": 20.851}, "sites": [["Cs", "3a", 0, 0, 0], ["Ac", "3b", 0, 0, 0.5], ["O", "6c", 0, 0, 0.225]], "relaxed_in": "r²SCAN", "before_relaxation": {"source": "a calculated one from the Open Quantum Materials Database", "space_group": "R-3m", "cell": {"a": 3.893, "c": 20.711}, "sites": [["Cs", "3a", 0, 0, 0], ["Ac", "3b", 0, 0, 0.5], ["O", "6c", 0, 0, 0.2253]]}}, "notes_on_the_results": {"notes": ["Through its 6 O, Ac shares edges with 6 Ac. That count leaves out Cs.", "Another structure of this formula, one built by analogy with a form of CsLaO₂, in space group P6_3/mmc, lies 4 meV per atom below the crystal, which counts as a tie, and has nearly the same volume.", "No moments survive from a start with parallel spins.", "The band gap is direct, at the zone-boundary point k = (0, 0.5, 1). Here k is in the reciprocal axes of the conventional cell."]}, "run_times": {"relaxation_and_ground_state": ["The learned potential PET-MAD, first guess at the structure, which DFT may not use (4 atoms): 13 s on 4 vCPUs (AMD EPYC).", "r²SCAN single point, 3 runs (4 atoms): from 5 s (64 k-points) to 10 s (108 k-points, spin-polarised) on 4 vCPUs (Intel Xeon), summing to 23 s.", "r²SCAN relaxation (4 atoms, 108 k-points, 6 steps): 16 s on 4 vCPUs (Intel Xeon).", "r²SCAN single point with band energies, 3 runs (4 atoms, 108 k-points): from 4 s (bands at 19 k-points) to 6 s (bands at 55 k-points) on 4 vCPUs (Intel Xeon), summing to 15 s.", "r²SCAN+SOC single point with band energies, 2 runs (4 atoms, 64 k-points): 15 s (bands at 10 k-points) and 52 s (with a search for the band edges over many further k-points) on 4 vCPUs (Intel Xeon).", "Together these used 8.9 vCPU-minutes."]}}